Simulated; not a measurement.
{"formula": "Sn3TeSe8", "space_group": "R-3m", "property": "point defect", "of": {"defect": "Co on Sn's site"}, "method": {"name": "r²SCAN+rVV10 supercell at one k-point, searched from several starting structures in PBEsol, corrected for its size, and set against HSE06's band edges", "program": "VASP 6.6.1, with our DFT code for the band edges and the permittivity, and pydefect 0.10.1 for the correction", "known_error": "Twenty-nine levels of Ti to Cu, nearly all in tetrahedral semiconductors, were 0.2 eV from measured ones on average, but both in gaps of over 3.5 eV were 0.8 too high; formation energies were 0.5 eV off for Schottky and Frenkel pairs, nearly all in halides, and a like calculation of neutral oxygen vacancies was 0.8 eV off; those tests had no host whose gap r²SCAN closes."}, "notes": ["Where Co has a partly filled d or f shell, its levels are less sure, since r²SCAN misplaces such a shell."], "caution": "Some of these results are doubtful; see the notes after them.", "values": {"host_band_gap_eV": 0.3, "stable_charges": [0, -1], "transition_levels": [{"charges": "0/-1", "above_valence_band_eV": 0.17, "below_conduction_band_eV": 0.13}], "formation_energy_with_fermi_level_at_valence_band_top_eV": {"+1": 0.89, "0": 0.54, "-1": 0.72}, "formation_energy_with_fermi_level_in_mid_gap_eV": 0.54, "growth_for_these_energies": {"favours_the_defect": "most", "chemical_potentials_from_elements_at_0_K_eV": {"Co": -1.09, "Sn": -1.33}, "in_equilibrium_with": ["the phases into which the crystal would decompose, in its place", "solid SnSe₂ from the Materials Project", "solid CoSe₂ from the Materials Project"]}, "unpaired_electrons": {"0": 1, "-1": 0}}, "structure": {"cell": {"a": 7.705, "c": 18.905}, "sites": [["Sn", "9d", 0.5, 0, 0.5], ["Te", "3b", 0, 0, 0.5], ["Se", "6c", 0, 0, 0.2492], ["Se", "18h", 0.1618, 0.8382, 0.0815]], "relaxed_in": "r²SCAN+rVV10", "starting_structure": "a calculated one from the Alexandria database"}, "ground_state": {"method": "r²SCAN+rVV10", "program": "our DFT code", "energy_above_hull_meV_per_atom": 14, "magnetic_order": "none"}, "notes_on_the_results": {"notes": ["Charges from +3 to −3 were calculated, in a supercell of 48 atoms whose images lie 10.9 Å apart. There, at one mean-value k-point, away from Γ, VASP relaxed 34 defect structures with PBEsol, and then, with r²SCAN+rVV10, the best at each charge that the defect held. A relaxation stops, often at its first step in the second functional, once it is predicted to gain under 4 meV more in the first or 8 meV in the second, and that gain is counted. One that runs out of steps may have up to 50 meV left. The size correction (after Kumagai and Oba) uses a static permittivity of 7 to 35 by axis, from our DFT code's perturbation theory with r²SCAN. That functional gives this crystal next to no gap, so the permittivity is a rough one, from a coarse k-mesh that avoids the points of high symmetry. Of two sites it is on the one that is lowest at a charge of −1, by 0.14 eV in PBEsol. Its other charges were started only there, and on another site its levels may differ.", "Aligned by the mean electrostatic potential, HSE06's valence-band top lies 0.13 eV below r²SCAN+rVV10's, and its conduction-band bottom 0.17 eV above r²SCAN+rVV10's, whose gap is 0.01 eV with the supercell's settings. Since its bands meet or nearly do, r²SCAN+rVV10's edges needn't be the same states as HSE06's, so whatever rests on them is rough. Spin–orbit coupling is left out, and may narrow that gap by up to a few tenths of an eV. Unless it is said below, a deep level stays put while those edges move, so its depth changes by that edge's shift.", "No positive state was found to be stable in the gap (though the crossing (+1/0) lies only 0.35 eV inside the valence band).", "At a charge of −1, it has 6 Se at 2.43 to 2.45 Å, where Sn had 6 Se at 2.72 Å. At a charge of 0, with one unpaired electron and 44% of the atoms' spin on one Co, it has 6 Se at 2.42 to 2.47 Å, where Sn had 6 Se at 2.72 Å.", "These energies put the crystal 14 meV per atom above its competing phases of other formulas, which is within the functional's error, so it is taken as level with them, which narrows the chemical potentials' range or fixes them.", "At a charge of +1, where it isn't stable, the last carriers may be the band's own, which only so small a cell holds near the defect. The level (0/−1) lies inside r²SCAN's own conduction band, and would leave the gap if it moved with that edge to HSE06's. Only the nearest neighbours are listed, so longer bonds may be left out.", "The remaining notes are on the crystal's structure and ground state.", "The crystal's relaxation began in space group C2/m with 12 atoms in the primitive cell, and ended within 0.03 Å of the higher symmetry of space group R-3m.", "The ground state's bands, in r²SCAN+rVV10, touch or overlap only slightly, and that functional can close a real gap."]}, "run_times": {"this_property": ["Our DFT code, r²SCAN single point, 2 runs (12 atoms): 13 s (3×3×3 k-mesh) and 33 s (5×5×5 k-mesh) on 4 vCPUs (Intel Xeon).", "Our DFT code, r²SCAN single point (12 atoms, 300 k-points): 24 s on 16 vCPUs (Intel Xeon).", "Our DFT code, r²SCAN single point with band energies, 3 runs (12 atoms, 5×5×5 k-mesh): from 11 s (bands at 30 k-points) to 26 s (bands at 240 k-points) on 16 vCPUs (Intel Xeon), summing to 50 s.", "Our DFT code, r²SCAN single point with band energies (12 atoms, 4×4×4 k-mesh, bands at 4 k-points): 20 s on 4 vCPUs (Intel Xeon).", "Our DFT code, HSE06 single point with band energies (12 atoms, 48 k-points, bands at 2 k-points): 3.5 min on 16 vCPUs (Intel Xeon).", "Our DFT code, r²SCAN DFPT permittivity and Born charges with their ground state (12 atoms, 3×3×3 k-mesh): 4.4 min on 16 vCPUs (Intel Xeon).", "Our DFT code, r²SCAN DFPT Γ-point phonons with their ground state (12 atoms, 3×3×3 k-mesh): 14 min on 16 vCPUs (Intel Xeon).", "pydefect, finite-size charge corrections, 37 runs: 2 to 5 s each on 4 vCPUs, summing to 1.7 min.", "Its runs, timed or not, include those on the perfect crystal, and any on an element, but not those behind its hull of competing phases."]}}